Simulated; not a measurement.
{"formula": "ScOCl", "space_group": "Pmmn", "property": "point defect", "of": {"defect": "O vacancy"}, "method": {"name": "r²SCAN+rVV10 supercell at one k-point, searched from several starting structures in PBEsol, corrected for its size, and set against HSE06's band edges", "program": "VASP 6.6.1, with our DFT code for the band edges and the permittivity, and pydefect 0.10.1 for the correction", "known_error": "Seven anion vacancies' levels were 0.6 eV from measured ones on average; formation energies were 0.5 eV off for Schottky and Frenkel pairs, nearly all in halides, and a like calculation of neutral oxygen vacancies was 0.8 eV off."}, "notes": ["Charges from +2 to −2 were calculated, in a supercell of 48 atoms whose images lie 10.5 Å apart. There, at one mean-value k-point, away from Γ, VASP relaxed eleven defect structures with PBEsol, and then, with r²SCAN+rVV10, the best at each charge that the defect held. A relaxation stops, often at its first step in the second functional, once it is predicted to gain under 4 meV more in the first or 8 meV in the second, and that gain is counted. One that runs out of steps may have up to 50 meV left. The size correction (after Kumagai and Oba) uses a static permittivity of 4.5 to 12.5 by axis.", "The remaining notes are on the crystal's structure and ground state.", "The gap in r²SCAN+rVV10 is typically 20 to 30% too narrow, by our tests."], "caution": "Some of these results are doubtful; see the notes after them.", "structure": {"origin_choice": 2, "cell": {"a": 3.46, "b": 3.941, "c": 8.097}, "sites": [["Sc", "2a", 0.25, 0.25, 0.1162], ["O", "2b", 0.25, 0.75, 0.0384], ["Cl", "2b", 0.25, 0.75, 0.6606]], "relaxed_in": "r²SCAN+rVV10", "starting_structure": "a calculated one from the Materials Cloud three-dimensional crystals database, as copied in the data set Massive Atomic Diversity"}, "values": {"host_band_gap_eV": 6.0, "stable_charges": [2, 1, 0, -1, -2], "transition_levels": [{"charges": "+2/+1", "above_valence_band_eV": 2.75, "below_conduction_band_eV": 3.25}, {"charges": "+1/0", "above_valence_band_eV": 3.73, "below_conduction_band_eV": 2.27}, {"charges": "0/-1", "above_valence_band_eV": 5.36, "below_conduction_band_eV": 0.64}, {"charges": "-1/-2", "above_valence_band_eV": 5.8, "below_conduction_band_eV": 0.2}], "formation_energy_with_fermi_level_at_valence_band_top_eV": {"+2": -6.0, "+1": -3.25, "0": 0.48, "-1": 5.84, "-2": 11.63}, "formation_energy_with_fermi_level_in_mid_gap_eV": -0.25, "growth_for_these_energies": {"favours_the_defect": "most", "chemical_potentials_from_elements_at_0_K_eV": {"O": -6.49}, "in_equilibrium_with": ["solid Sc₂O₃ from the Materials Project", "solid Sc₂Cl₃ (structure by analogy)"]}, "opposite_growth": {"chemical_potentials_from_elements_at_0_K_eV": {"O": -2.01}, "in_equilibrium_with": ["Cl₂ gas at 1000 K and 1 bar", "solid Sc₂O₃ from the Materials Project"], "adds_to_formation_energy_eV": 4.48}, "unpaired_electrons": {"+2": 0, "+1": 1, "0": 0, "-1": 1, "-2": 2}, "capture_of_a_carrier": {"charge_before": 2, "captures": "electron", "zero_phonon_line_eV": 3.25, "relaxation_energy_eV": 0.99, "mean_phonon_energy_meV": 50, "huang_rhys_factor": 19.8, "classical_barrier_to_nonradiative_capture_eV": 1.29, "emission_peak_if_radiative_eV": 2.26, "emission_width_at_300_K_eV": 0.61}}, "ground_state": {"method": "r²SCAN+rVV10", "program": "our DFT code", "energy_above_hull_meV_per_atom": 18, "magnetic_order": "none"}, "notes_on_the_results": {"notes": ["Aligned by the mean electrostatic potential, HSE06's valence-band top lies 0.55 eV below r²SCAN+rVV10's, and its conduction-band bottom 0.63 eV above r²SCAN+rVV10's, whose gap is 4.81 eV with the supercell's settings. Unless it is said below, a deep level stays put while those edges move, so its depth changes by that edge's shift.", "At a charge of +2, its 4 nearest Sc (at first 2.07 to 2.14 Å away) move about 0.25 Å outwards. At a charge of +1, with one unpaired electron and 80% of the atoms' spin on four Sc, its 4 nearest Sc (at first 2.07 to 2.14 Å away) move about 0.15 Å outwards. At a charge of 0, its 4 nearest Sc (at first 2.07 to 2.14 Å away) move by under 0.05 Å on average. At a charge of −1, with one unpaired electron and 70% of the atoms' spin on three Sc, its 4 nearest Sc (at first 2.07 to 2.14 Å away) move about 0.05 Å inwards. At a charge of −2, with two unpaired electrons and 83% of the atoms' spin on four Sc, its 4 nearest Sc (at first 2.07 to 2.14 Å away) move by up to 0.2 Å inwards.", "At a charge of +2 the defect can capture an electron from the conduction-band bottom, which frees 3.25 eV. The atoms then move, by 2.0 amu^½ Å in mass-weighted distance, and give 0.99 eV to phonons, so the emission peaks at 2.26 eV. Of that relaxation, 0.34 eV is the correction for the cell's size, mostly for the ions' polarisation beyond it. The motion and its forces are only those within the cell. By the forces that set off that motion, the phonons' mean energy is 50 meV, and so the Huang–Rhys factor is 20. That makes the band 0.52 eV wide at half its height in the cold, and 0.61 eV at 300 K. The two states' parabolas cross 1.3 eV up, which is the classical barrier to capture without light. Any error in HSE06's gap passes into these energies. Stiff modes rule the phonons' mean energy, so the Huang–Rhys factor is a lower bound. The electron is taken from its band's edge, though by this method it first traps itself in this crystal, by 0.48 eV, which would lower the zero-phonon line by as much. In our tests in GaN, this method's emission peaks were 0.15 to 0.9 eV too low.", "That near the conduction-band bottom, and at so high a charge, (−1/−2) may not lie in the gap at all, given the error of the correction for the cell's size.", "Cl₂ and O₂ are taken as no richer than at 1000 K and 1 bar, and all else is at 0 K. With the Fermi level less than 3.25 eV above the valence-band top, or less than 0.18 eV below the conduction-band bottom, its energy is below zero, so it would form until it had pushed the Fermi level back.", "The level (−1/−2) lies inside r²SCAN's own conduction band, and would leave the gap if it moved with that edge to HSE06's. By this method, the last electron at a charge of −2 is bound hardly more deeply, if at all, than one that traps itself in the perfect crystal, which gains 0.48 eV with its self-interaction avoided. So it may belong or pass to the host, and that charge may not be stable. Each charge's spin was chosen at a k-point that splits degenerate levels, and in PBEsol unless another came close there, so a higher one may be the true one. HSE06 often makes so wide a gap too narrow, by a few tenths of an eV or, in the widest, by over 2 eV, so levels may lie further from one edge or both than is given, and one just inside the true gap may be missed. The edges' error also passes into the formation energies of charged states, and of those with a shallow or localised carrier.", "The remaining notes are on the crystal's structure and ground state.", "The crystal lies 18 meV per atom above another structure of this formula, one built by analogy with a form of YOCl, in space group R-3m."]}, "run_times": {"this_property": ["Our DFT code, r²SCAN single point, 2 runs (6 atoms): 5 s (80 k-points) and 8 s (336 k-points) on 4 vCPUs (AMD EPYC).", "Our DFT code, r²SCAN single point with band energies, 2 runs (6 atoms, 80 k-points): 5 s (bands at 4 k-points) and 9 s (bands at 127 k-points) on 4 vCPUs (AMD EPYC).", "Our DFT code, HSE06 single point with band energies (6 atoms, 64 k-points, bands at 3 k-points): 24 s on 16 vCPUs (Intel Xeon).", "Our DFT code, r²SCAN single point with band energies (6 atoms, 216 k-points, bands at 4 k-points): 6 s on 4 vCPUs (Intel Xeon).", "Our DFT code, r²SCAN DFPT Γ-point phonons, permittivity and Born charges with their ground state (6 atoms, 80 k-points, further k-points of its own for the field's response): 29 s on 4 vCPUs (Intel Xeon).", "pydefect, finite-size charge corrections, 15 runs: 2 to 3 s each on 4 vCPUs, summing to 33 s.", "Its runs, timed or not, include those on the perfect crystal, and any on an element, but not those behind its hull of competing phases."]}}